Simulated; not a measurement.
{"subject": "Diffusion of one Ta adatom at an A step (with a square microfacet) of Ir(111)", "series": ["Adatoms at an A step (with a square microfacet) of Ir(111), in which the adatom changes", "Ta adatoms at an A step (with a square microfacet) of metals' close-packed faces, in which the substrate's metal changes"], "substrate": "The cell has Ir₈₀ and one adatom, in 10.84 × 11.18 Å at 90°, and is 24.3 Å high. It was cut from the fcc crystal (a = 3.834 Å in r²SCAN+rVV10), with close-packed rows along x, and its lowest 40 atoms are held. The slab is the vicinal (3 2 2) face, whose straight steps have no kinks and lie only four or five rows apart. The clean slab was relaxed in each semilocal method, also from one random shake, which found nothing lower by over 0.02 eV. No other reconstruction was tried, whatever the real face does.", "method": {"r²SCAN+rVV10": "Plane-wave PAW in the DFT code, with a cutoff of 570 eV (the middle of a smooth one), 3 × 3 k-points centred on Γ, Gaussian smearing of 0.15 eV extrapolated to zero, and a dipole correction. Spin is collinear, with a free moment. Each site and saddle is converged to 0.03 eV/Å on DFT's own forces, and each saddle's DFT curvature along its path is negative or nearly zero, unless a doubt says otherwise. Forces had an SCF tolerance of 1e-6 eV an atom, which is looser than the default. Each energy had the default, and the program's search for lower electronic states.", "PBEsol": "Converged in the same way at its own lattice constant (-0.1%), with a cutoff of 420 eV. Its points began at r²SCAN+rVV10's, and it had no search of its own for other sites or paths.", "RPBE": "Converged in the same way at its own lattice constant (+1.4%), with a cutoff of 420 eV. Its points began at r²SCAN+rVV10's, and it had no search of its own for other sites or paths.", "search": "The learned potential PET-MAD-S v1.6.0 and then PET-OMAD-S v1.0.0, corrected to this case's 39 r²SCAN+rVV10 points, proposed the structures. From 18 unlike places it found 7 sites and traced 5 paths between sites, and 3 exchanges with one surface atom, of which DFT followed the lowest if it came within about 0.6 eV of the hops. Every energy here is DFT's, but which sites a saddle joins, and the stability of each point in other directions, rest on that corrected potential.", "left_out": "The energies have no zero-point or thermal part, and no spin–orbit coupling. The cell is neutral, and the surface has no defects but those named."}, "known_errors": ["Against 5 measured barriers along steps, r²SCAN+rVV10's median error is 35% (0.27 eV), and against 10 measured Ehrlich–Schwoebel barriers it is 0.15 eV (120% of their mean size), with 0.68 eV the worst. PBEsol's are 39% and 136%, and RPBE's 30% and 98%. Always guessing the median measured value would err by 18% and 0.05 eV (44%), so both miss our marks. It was noticed afterwards that one measured descent probably counts from a trap at the step's brink. Counted so, r²SCAN+rVV10's median error falls to 0.10 eV (85%), which still misses. Real steps have kinks, at which descent can be easier. On flat faces, mostly of metals, r²SCAN+rVV10's barriers have a median error of 26% against 87 measurements, which misses our mark of 20%.", "Against 26 measured adsorption energies of metal atoms, nearly all on metals, r²SCAN+rVV10's median error is 26% (0.53 eV; always guessing the measured median gives 15%), and it binds too strongly in 21. That misses our mark of 10%.", "A harder search from other starts, begun on another potential, was made for 7 random cases of this sort (1 slower one had not ended, and may do worse). It changed none of 27 barriers by over 0.03 eV, and 1 more had a value in only one of the searches. Rearranged structures are only met by chance, and it met one over 0.1 eV below the usual search's lowest in none of those cases.", "In 4 random cases at steps, one more layer with a finer k-mesh and more vacuum changed barriers by a mean of 0.02 eV (4% of their mean size) and at most 0.05 eV, and adsorption energies by a mean of 0.01 eV (1% or less of their mean size) and at most 0.01 eV. It changed one case's Ehrlich–Schwoebel barriers by more, from +0.09 to -0.06 eV by a hop, and from -0.07 to -0.16 by exchange. Wider terraces weren't tried. "], "meanings": "An adsorption energy is from the clean slab and the free atom, and is negative where the atom binds. The terrace's hop runs along the step, between the first and second rows behind the edge's own. A barrier for descending counts from the lowest site at the brink, or from the terrace's if the brink has none. An Ehrlich–Schwoebel barrier is the descent's saddle less that of the terrace's hop. In an exchange the adatom takes the place of an atom of the edge, and pushes it out to the step's foot. Exchange on the terrace and along the foot isn't covered, though on some (100) faces it is the terrace's easier move.", "energies_eV": {"barrier for hopping on the terrace": {"r²SCAN+rVV10": 0.576, "PBEsol": 0.582, "RPBE": 0.551}, "barrier for hopping along the step's foot": {"r²SCAN+rVV10": 1.022, "PBEsol": 1.014, "RPBE": 0.974}, "barrier for descending by a hop": {"r²SCAN+rVV10": 1.269, "PBEsol": 1.298, "RPBE": 1.176}, "Ehrlich–Schwoebel barrier, by a hop": {"r²SCAN+rVV10": 0.741, "PBEsol": 0.693, "RPBE": 0.627}, "barrier for descending by exchange": {"r²SCAN+rVV10": 0.619, "PBEsol": 0.704, "RPBE": 0.596}, "Ehrlich–Schwoebel barrier, by exchange": {"r²SCAN+rVV10": 0.091, "PBEsol": 0.098, "RPBE": 0.047}, "energy at the step's foot, from the terrace": {"r²SCAN+rVV10": -1.636, "PBEsol": -1.601, "RPBE": -1.373}, "adsorption energy at the step's foot": {"r²SCAN+rVV10": -10.056, "PBEsol": -10.466, "RPBE": -8.905}}, "agreement_between_methods": ["The barrier for hopping along the step's foot spans 0.048 eV among these 3 methods, or 5% of their mean size.", "The adsorption energy at the step's foot spans 1.561 eV among these 3 methods, or 16% of their mean size.", "Of descent by a hop and descent by exchange, descent by exchange is lower in r²SCAN+rVV10, PBEsol and RPBE.", "They agree on the sign of each energy that more than one of them gives."], "rates_per_second": {"about": "At 25, 100, 250 and 400 °C, for crossing one copy of that saddle from the site that its barrier counts from, by transition-state theory with no tunnelling or recrossing. Every method takes r²SCAN+rVV10's prefactors, which treat the adatom alone, on a held slab, as a quantum harmonic oscillator. The prefactors haven't been checked against measurements, and an error of 0.1 eV in a barrier changes a rate 49-fold at 25 °C and 5.6-fold at 400 °C.", "hopping on the terrace": {"prefactor": "2.6e12, 2.6e12, 2.6e12, 2.6e12 (from vibrations of 3.2, 3.2 and 6.3 THz at the site, and 4.0 and 6.1 THz across the saddle)", "r²SCAN+rVV10": "4.8e2, 4.3e4, 7.4e6, 1.3e8", "PBEsol": "3.8e2, 3.6e4, 6.4e6, 1.1e8", "RPBE": "1.3e3, 9.4e4, 1.3e7, 2.0e8", "fastest_over_slowest": "3.3, 2.6, 2, 1.7"}, "hopping along the step's foot": {"prefactor": "3.1e12, 3.1e12, 3.1e12, 3.1e12 (from vibrations of 3.1, 3.2 and 5.4 THz at the site, and 3.0 and 5.8 THz across the saddle)", "r²SCAN+rVV10": "1.6e-5, 4.9e-2, 4.4e2, 6.9e4", "PBEsol": "2.2e-5, 6.2e-2, 5.2e2, 7.9e4", "RPBE": "1.1e-4, 2.2e-1, 1.3e3, 1.6e5", "fastest_over_slowest": "6.5, 4.4, 2.9, 2.3"}, "descending by a hop": {"prefactor": "3.0e12, 3.0e12, 3.0e12, 3.0e12 (from vibrations of 2.9, 3.2 and 6.2 THz at the site, and 3.5 and 5.5 THz across the saddle)", "r²SCAN+rVV10": "1.1e-9, 2.2e-5, 1.8e0, 9.4e2", "PBEsol": "3.5e-10, 8.8e-6, 9.4e-1, 5.7e2", "RPBE": "4.0e-8, 3.9e-4, 1.4e1, 4.7e3", "fastest_over_slowest": "1.2e2, 44, 15, 8.2"}, "descending by exchange": {"prefactor": "2.6e12, 2.6e12, 2.6e12, 2.6e12 (assumed to be that for hopping on the terrace, so these rates may be tenfold off or more)", "r²SCAN+rVV10": "9.0e1, 1.1e4, 2.8e6, 6.0e7", "PBEsol": "3.3e0, 8.1e2, 4.3e5, 1.4e7", "RPBE": "2.2e2, 2.3e4, 4.7e6, 9.0e7", "fastest_over_slowest": "67, 29, 11, 6.4"}}, "sites_and_saddles_in_r²SCAN+rVV10": {"terrace site": {"nearest_neighbours_A": "3 Ir at 2.39", "distance_beyond_the_edge's_row_A": -3.0, "height_over_the_edge's_row_A": 1.86, "most_displaced_atom_of_the_slab": "Ir, by 0.16 Å", "adatom's_Bader_charge_e": 1.23, "adatom's_Hirshfeld_moment_muB": 0.0, "change_in_the_work_function_eV": -1.0, "atoms_around_the_adatom_A": "Ta 0.00 0.00 0.00; Ir 0.00 1.31 -2.00; Ir -1.45 -1.15 -1.51; Ir 1.45 -1.15 -1.51; Ir 0.00 -3.35 -1.21; Ir -2.73 1.19 -2.07; Ir 2.73 1.19 -2.07; Ir 0.00 -0.78 -3.91"}, "saddle on the terrace": {"energy_over_the_terrace_site_eV": 0.576, "nearest_neighbours_A": "2 Ir at 2.33, 1 Ir at 2.74", "distance_beyond_the_edge's_row_A": -3.44, "height_over_the_edge's_row_A": 1.84, "most_displaced_atom_of_the_slab": "Ir, by 0.21 Å", "adatom's_Bader_charge_e": 1.23, "adatom's_Hirshfeld_moment_muB": 0.0, "change_in_the_work_function_eV": -0.94, "adatom's_rough_share_of_the_motion_along_the_path": 0.86, "atoms_around_the_adatom_A": "Ta 0.00 0.00 0.00; Ir -0.69 -1.68 -1.45; Ir 0.84 0.93 -1.97; Ir -1.91 0.77 -1.81; Ir 2.11 -1.50 -1.42; Ir -3.34 -1.54 -1.52; Ir -0.59 3.11 -2.45; Ir 0.78 -3.79 -1.13; Ir 0.77 -1.20 -3.81; Ir 3.51 0.77 -1.98"}, "site at the brink": {"energy_over_the_terrace_site_eV": 0.049, "nearest_neighbours_A": "2 Ir at 2.38, 1 Ir at 2.41", "distance_beyond_the_edge's_row_A": -0.61, "height_over_the_edge's_row_A": 1.81, "most_displaced_atom_of_the_slab": "Ir, by 0.16 Å", "adatom's_Bader_charge_e": 1.16, "adatom's_Hirshfeld_moment_muB": 0.0, "change_in_the_work_function_eV": -0.99, "atoms_around_the_adatom_A": "Ta 0.00 0.00 0.00; Ir 1.45 -1.05 -1.57; Ir -1.45 -1.05 -1.57; Ir 0.00 1.37 -1.99; Ir -2.72 1.25 -2.05; Ir 2.72 1.25 -2.05; Ir 0.00 -0.78 -3.87"}, "saddle of the descent by a hop": {"energy_over_the_terrace_site_eV": 1.317, "nearest_neighbours_A": "2 Ir at 2.32", "distance_beyond_the_edge's_row_A": 0.83, "height_over_the_edge's_row_A": 1.76, "most_displaced_atom_of_the_slab": "Ir, by 0.13 Å", "adatom's_Bader_charge_e": 0.98, "adatom's_Hirshfeld_moment_muB": 0.79, "cell's_moment_muB": 0.76, "change_in_the_work_function_eV": -1.01, "adatom's_rough_share_of_the_motion_along_the_path": 0.96, "atoms_around_the_adatom_A": "Ta 0.00 0.00 0.00; Ir 1.42 0.42 -1.79; Ir -1.42 0.42 -1.79; Ir 0.00 2.66 -2.27; Ir 1.36 -1.64 -3.54; Ir -1.36 -1.64 -3.54; Ir 0.00 0.64 -4.12"}, "saddle of the descent by exchange": {"energy_over_the_terrace_site_eV": 0.667, "nearest_neighbours_A": "1 Ir at 2.34, 1 Ir at 2.43, 1 Ir at 2.58, 1 Ir at 2.73", "distance_beyond_the_edge's_row_A": -0.6, "height_over_the_edge's_row_A": 1.39, "most_displaced_atom_of_the_slab": "Ir, by 1.20 Å, with its neighbours 1 Ta at 2.34, 2 Ir at 2.46 Å", "adatom's_Bader_charge_e": 1.32, "adatom's_Hirshfeld_moment_muB": 0.01, "cell's_moment_muB": 0.15, "change_in_the_work_function_eV": -0.75, "adatom's_rough_share_of_the_motion_along_the_path": 0.33, "atoms_around_the_adatom_A": "Ta 0.00 0.00 0.00; Ir -1.04 -1.86 -0.97; Ir 0.93 1.48 -1.68; Ir 2.13 -0.87 -1.17; Ir -1.77 1.37 -1.56; Ir -3.28 -0.85 -1.18; Ir 0.93 -0.66 -3.47; Ir -1.77 -0.67 -3.40; Ir 3.61 1.34 -1.65"}, "site at the step's foot": {"energy_over_the_terrace_site_eV": -1.636, "nearest_neighbours_A": "2 Ir at 2.48, 2 Ir at 2.60, 1 Ir at 2.71", "distance_beyond_the_edge's_row_A": 2.26, "height_over_the_edge's_row_A": -0.01, "most_displaced_atom_of_the_slab": "Ir, by 0.13 Å", "adatom's_Bader_charge_e": 1.43, "adatom's_Hirshfeld_moment_muB": 0.0, "change_in_the_work_function_eV": -0.49, "atoms_around_the_adatom_A": "Ta 0.00 0.00 0.00; Ir 1.40 0.10 -2.04; Ir -1.40 0.10 -2.04; Ir -1.37 2.17 -0.40; Ir 1.37 2.17 -0.40; Ir 0.00 -2.16 -1.64; Ir 0.00 2.42 -2.67; Ir 2.73 -2.18 -1.75; Ir -2.73 -2.18 -1.75"}, "saddle along the step's foot": {"energy_over_the_terrace_site_eV": -0.614, "nearest_neighbours_A": "1 Ir at 2.34, 1 Ir at 2.48, 1 Ir at 2.72, 1 Ir at 2.79", "distance_beyond_the_edge's_row_A": 2.8, "height_over_the_edge's_row_A": -0.21, "most_displaced_atom_of_the_slab": "Ir, by 0.20 Å", "adatom's_Bader_charge_e": 1.38, "adatom's_Hirshfeld_moment_muB": 0.0, "change_in_the_work_function_eV": -0.47, "adatom's_rough_share_of_the_motion_along_the_path": 0.91, "atoms_around_the_adatom_A": "Ta 0.00 0.00 0.00; Ir -0.44 0.77 -2.17; Ir 1.02 -1.64 -1.56; Ir -0.42 2.67 -0.33; Ir -1.76 -1.56 -1.51; Ir 2.30 0.67 -1.91; Ir 2.28 2.75 -0.32; Ir -3.16 0.68 -2.01; Ir 0.94 2.99 -2.57; Ir -0.41 -3.93 -1.18; Ir -0.43 -1.28 -3.95; Ir -3.13 2.76 -0.34"}}, "clean_surface": {"work_function_eV": {"r²SCAN+rVV10": 5.49, "PBEsol": 5.48, "RPBE": 5.22}}, "free_atom": {"moment_muB": {"r²SCAN+rVV10": 3.0, "PBEsol": 3.0, "RPBE": 3.0}}, "run_times": ["r²SCAN+rVV10 relaxation of a bulk metal in the DFT code (1 atoms): 12 s on 8 vCPUs (AMD EPYC).", "r²SCAN+rVV10 relaxation of a clean slab (80 atoms): 1,100 s on 16 vCPUs (AMD EPYC).", "search for sites and paths on the learned potential PET-MAD-S v1.6.0 (81 atoms): 541 s on 8 vCPUs (Intel Xeon).", "r²SCAN+rVV10 single points that steer the search in the DFT code, 5 runs (81 atoms): 20 to 33 s each on one H100.", "search for sites and paths on the learned potential PET-OMAD-S v1.0.0, corrected to the DFT points so far, 3 runs (81 atoms): 195 to 223 s each on 8 vCPUs (AMD EPYC, Intel Xeon).", "r²SCAN+rVV10 points that settle a minimum, and its search for lower states, in the DFT code, 4 runs (81 atoms): 78 to 119 s each on one H100.", "r²SCAN+rVV10 points that settle a saddle, and its search for lower states, in the DFT code, 4 runs (81 atoms): 72 to 95 s each on one H100.", "r²SCAN+rVV10 single point of a clean slab, with the search for lower states, in the DFT code (80 atoms): 826 s on 16 vCPUs (AMD EPYC).", "r²SCAN+rVV10 states of a free atom in the DFT code (1 atoms): 64 s on 8 vCPUs (AMD EPYC).", "r²SCAN+rVV10 single points for the adatom's vibrations in the DFT code, 6 runs (81 atoms): 32 to 54 s each on one H100.", "PBEsol relaxation of a bulk metal in the DFT code (1 atoms): 8 s on 8 vCPUs (AMD EPYC).", "PBEsol relaxation of a clean slab, 2 runs (80 atoms): 39 to 290 s each on 16 vCPUs (AMD EPYC).", "PBEsol single point of a clean slab, with the search for lower states, in the DFT code (80 atoms): 305 s on 16 vCPUs (AMD EPYC).", "PBEsol states of a free atom in the DFT code (1 atoms): 16 s on 8 vCPUs (AMD EPYC).", "PBEsol points that settle a minimum, and its search for lower states, in the DFT code, 3 runs (81 atoms): 30 to 43 s each on one H100.", "PBEsol points that settle a saddle, and its search for lower states, in the DFT code, 4 runs (81 atoms): 39 to 104 s each on one H100.", "RPBE relaxation of a bulk metal in the DFT code (1 atoms): 9 s on 8 vCPUs (AMD EPYC).", "RPBE relaxation of a clean slab, 2 runs (80 atoms): 39 to 423 s each on 16 vCPUs (AMD EPYC).", "RPBE single point of a clean slab, with the search for lower states, in the DFT code (80 atoms): 300 s on 16 vCPUs (AMD EPYC).", "RPBE states of a free atom in the DFT code (1 atoms): 17 s on 8 vCPUs (AMD EPYC).", "RPBE points that settle a minimum, and its search for lower states, in the DFT code, 3 runs (81 atoms): 46 to 48 s each on one H100.", "RPBE points that settle a saddle, and its search for lower states, in the DFT code, 4 runs (81 atoms): 42 to 53 s each on one H100."]}